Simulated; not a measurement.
{"formula": "MnAs", "space_group": "P6_3/mmc", "property": "phonon spectrum", "method": {"name": "harmonic phonons by finite displacements in r²SCAN", "program": "The DFT code for the forces and phonopy 4.13 for the interpolation, with our own scripts for the force constants and sums", "known_error": "In our tests on crystals that r²SCAN makes magnetic metals, the highest optical frequency at Γ, without any longitudinal shift, was typically 4% from the measured one and at worst 19% (12 crystals), but it gave a stable ferromagnet (hcp Co) a large imaginary mode in two programs."}, "notes": ["The force constants are from frozen waves at 8 distinct wavevectors, on a superlattice that is at least 11 Å across.", "The electrons are smeared by 0.15 eV, which weakens any anomaly that comes from the Fermi surface.", "The sums over the modes are given whether or not the crystal survives to each temperature, and leave out anharmonicity, thermal expansion, the electrons' part and the spins' part.", "The k-points can move a metal's low modes far: in our tests a denser mesh raised one by half in one metal, and made a large imaginary one real in another.", "An instability that the Fermi surface causes between the calculated wavevectors could be missed, as could a weak one to a uniform strain.", "The Debye temperature is that of a Debye spectrum with the same mean frequency, and can lie far from the usual one, which rests on the sound waves.", "The dispersion's lines are in the reciprocal axes of the conventional cell, and run from Γ up to the wave that doubles the primitive cell. A point with * is interpolated, which is least sure for the lowest branches, and can make a real mode imaginary.", "The remaining notes are on the crystal's structure and ground state.", "r²SCAN can give a metal moments that are too large, or that the real one lacks, and can choose the wrong order.", "r²SCAN's large moments on Mn made several metals' volumes over 5% too large in our tests."], "values": {"has_imaginary_modes": false, "highest_frequency_cm-1": 269, "optical_frequencies_at_gamma_cm-1": [142, 155, 155, 161, 161, 206, 234, 234, 269], "frequencies_at_zone_boundary_cm-1": {"M": [78, 85, 141, 148, 157, 157, 166, 167, 199, 216, 220, 264], "A": [89, 89, 89, 89, 110, 110, 210, 210, 210, 210, 224, 224], "L": [106, 106, 108, 108, 146, 146, 203, 203, 204, 204, 220, 220]}, "dispersion_cm-1": {"(ζ, 0, 0)": {"ζ = 0": [0, 0, 0, 142, 155, 155, 161, 161, 206, 234, 234, 269], "ζ = 1/8*": [30, 39, 55, 129, 157, 158, 161, 175, 203, 229, 231, 267], "ζ = 1/4": [56, 74, 105, 114, 158, 162, 163, 188, 200, 217, 224, 264], "ζ = 3/8*": [76, 84, 121, 141, 157, 161, 166, 173, 206, 211, 220, 264], "ζ = 1/2": [78, 85, 141, 148, 157, 157, 166, 167, 199, 216, 220, 264]}, "(ζ, ζ, 0)": {"ζ = 0": [0, 0, 0, 142, 155, 155, 161, 161, 206, 234, 234, 269], "ζ = 1/6*": [70, 83, 107, 115, 156, 162, 163, 193, 197, 214, 222, 263], "ζ = 1/4": [88, 99, 104, 143, 146, 157, 166, 190, 204, 207, 216, 261], "ζ = 1/3*": [87, 87, 132, 132, 141, 155, 171, 198, 198, 210, 210, 258], "ζ = 1/2": [78, 85, 141, 148, 157, 157, 166, 167, 199, 216, 220, 264]}, "(0, 0, ζ)": {"ζ = 0": [0, 0, 0, 142, 155, 155, 161, 161, 206, 234, 234, 269], "ζ = 1/8*": [24, 24, 29, 141, 143, 143, 173, 173, 207, 233, 233, 265], "ζ = 1/4*": [47, 47, 58, 126, 126, 137, 186, 186, 210, 228, 228, 253], "ζ = 3/8*": [69, 69, 86, 109, 109, 127, 198, 198, 215, 220, 220, 238], "ζ = 1/2": [89, 89, 89, 89, 110, 110, 210, 210, 210, 210, 224, 224]}}, "density_of_states": {"bin_width_cm-1": 20, "percent_of_modes": [0, 0, 1, 4, 12, 8, 6, 18, 5, 14, 18, 6, 4, 2]}, "mean_frequency_cm-1": 162, "mean_frequency_by_element_cm-1": {"Mn": 174, "As": 151}, "debye_temperature_of_the_mean_frequency_K": 311, "widest_gap_cm-1": 0, "zero_point_energy_meV_per_atom": 30.2, "vibrational_free_energy_meV_per_atom": {"50 K": 30, "100 K": 26, "200 K": 8, "298 K": -22, "600 K": -156, "1000 K": -393}, "vibrational_entropy_J_per_K_mol_atoms": {"50 K": 2.9, "100 K": 10.8, "200 K": 24.3, "298 K": 33.5, "600 K": 50.4, "1000 K": 63.0}, "isochoric_heat_capacity_J_per_K_mol_atoms": {"50 K": 6.7, "100 K": 16.1, "200 K": 22.1, "298 K": 23.6, "600 K": 24.6, "1000 K": 24.8}, "isochoric_specific_heat_at_298_K_J_per_g_K": 0.363, "mean_on_site_force_constant_N_per_m": {"Mn": 107, "As": 111}, "rms_displacement_along_one_axis_at_298_K_Å": {"Mn": 0.088, "As": 0.085}, "rms_displacement_along_one_axis_at_0_K_Å": {"Mn": 0.045, "As": 0.042}, "rms_displacement_by_axis_at_298_K_Å": {"Mn": {"c": 0.078, "perpendicular to c": 0.093}, "As": {"c": 0.093, "perpendicular to c": 0.08}}}, "measured": ["Measured: heat capacity 70.2 J/(mol K) (298.15 K).", "Measured: heat capacity 66.2 J/(mol K) (301 K, ferromagnetic state, below the transition).", "Measured: standard entropy 77.1 J/(mol K) (298.15 K).", "Measured: standard entropy 60 J/(mol K) (hexagonal, 298 K)."], "structure": {"cell": {"a": 3.747, "c": 5.705}, "sites": [["Mn", "2a", 0, 0, 0], ["As", "2c", "1/3", "2/3", 0.25]], "relaxed_in": "r²SCAN", "starting_structure": "a calculated one from the Materials Project"}, "ground_state": {"method": "r²SCAN", "program": "dft", "energy_above_hull_meV_per_atom": 0, "magnetic_order": "ferromagnetic"}, "notes_on_the_results": {"notes": ["The zone's boundary is listed only where a wave doubles the cell. The softest mode there has 57% of its kinetic energy on As and 43% on Mn.", "The spectrum has no gap wider than 6 cm⁻¹.", "The forces are those of its calculated ferromagnetic order at 0 K.", "The remaining notes are on the crystal's structure and ground state.", "The crystal's relaxation began in space group Pnma with 8 atoms in the primitive cell, and ended within 0.03 Å of the higher symmetry of space group P6_3/mmc."]}, "run_times": {"this_property": ["r²SCAN single point (4 atoms, 2,560 k-points, spin-polarised): 29 s on 4 vCPUs (AMD EPYC).", "r²SCAN single point, 18 runs (spin-polarised): from 46 s (4 atoms, 2,560 k-points) to 4.3 min (16 atoms, 640 k-points) on 16 vCPUs (AMD EPYC), summing to 38 min.", "phonopy, phonon spectrum and thermal properties from given force constants (4 atoms): 1 s on 4 vCPUs (AMD EPYC).", "phonopy, phonon density of states from given force constants (4 atoms): 2 s on 4 vCPUs (AMD EPYC).", "phonopy, phonon dispersion from given force constants (4 atoms): 1 s on 4 vCPUs (AMD EPYC).", "Together these used 10 vCPU-hours."]}}